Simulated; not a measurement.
{"formula": "MgZn2Se3", "space_group": "Cc", "property": "point defect", "of": {"defect": "Se vacancy", "site": ["Se", "4a", 0.3861, 0.0824, 0.1296]}, "method": {"name": "HSE06 supercell at one k-point, with the atoms held where r²SCAN left them after a search in PBEsol, and corrected for its size", "program": "VASP 6.6.1, with our DFT code for the band gap and the permittivities, and pydefect 0.10.1 for the correction", "known_error": "Seven anion vacancies' levels were 0.5 eV from measured ones on average."}, "notes": ["The remaining notes are on the crystal's structure and ground state.", "The gap in r²SCAN is typically 20 to 30% too narrow, by our tests."], "caution": "Some of these results are doubtful; see the notes after them.", "structure": {"cell": {"a": 7.051, "b": 12.238, "c": 7.042, "beta": 109.34}, "sites": [["Mg", "4a", 0, 0.0856, 0], ["Zn", "4a", 0.0007, 0.2527, 0.5005], ["Zn", "4a", 0.0019, 0.4172, 0.0005], ["Se", "4a", 0.37, 0.411, 0.1162], ["Se", "4a", 0.3714, 0.2432, 0.629], ["Se", "4a", 0.3861, 0.0824, 0.1296]], "relaxed_in": "r²SCAN", "starting_structure": "a calculated one from the Alexandria database"}, "values": {"host_band_gap_eV": 2.78, "stable_charges": [2, 0], "transition_levels": [{"charges": "+2/0", "above_valence_band_eV": 1.65, "below_conduction_band_eV": 1.13}]}, "ground_state": {"method": "r²SCAN", "program": "our DFT code", "energy_above_hull_meV_per_atom": 13, "magnetic_order": "none"}, "notes_on_the_results": {"notes": ["Charges from +2 to −2 were calculated, in a supercell of 48 atoms whose images lie 10.8 Å apart. There, at one mean-value k-point, away from Γ, VASP relaxed 16 defect structures with PBEsol, and then, with r²SCAN, the best at each charge that the defect held. A relaxation stops, often at its first step in the second functional, once it is predicted to gain under 4 meV more in the first or 8 meV in the second, and that gain is counted. One that runs out of steps may have up to 50 meV left. The size correction (after Kumagai and Oba) uses a static permittivity of 8.4 to 8.5 by axis. Of three sites it is on the one that is lowest at a charge of +2, by 0.01 and 0.20 eV in PBEsol. Its other charges were started only there, and on another site its levels may differ.", "VASP then ran HSE06 on five of the defect's structures and on the perfect cell, with the atoms held. Those are the states that were stable in r²SCAN or might become so, and the hybrid hasn't tested any other charge. The valence-band top is the perfect cell's highest level, moved by r²SCAN's step from its k-point to the true top, and the gap of 2.8 eV is HSE06's by our DFT code.", "As the Fermi level rises through the gap, the defect's charge goes from +2 to 0. (+2/0) lies 1.65 eV above the valence-band top and 1.13 eV below the conduction-band bottom. It takes more than one electron at once (negative U), and there the charge +1 lies 0.37 eV higher. No negative state was found to be stable in the gap (though the crossing (0/−2) lies only 0.01 eV inside the conduction band).", "Counting from the valence-band top, the study from r²SCAN's energies, in the same gap, has (+2/0) at 1.59 eV; (0/−2) at 2.67 eV.", "At a charge of +2, its 3 nearest Zn (at first 2.46 Å away) move about 0.6 Å outwards, and its nearest Mg (at first 2.57 Å away) moves about 0.65 Å outwards. At a charge of 0, its 3 nearest Zn (at first 2.46 Å away) move by up to 0.6 Å outwards and 0.6 Å inwards, and its nearest Mg (at first 2.57 Å away) moves about 0.35 Å inwards.", "HSE06 often makes so wide a gap too narrow, by a few tenths of an eV or, in the widest, by over 2 eV, so levels may lie further from one edge or both than is given, and one just inside the true gap may be missed."]}, "run_times": {"this_property": ["Our DFT code, r²SCAN single point (12 atoms, 36 k-points): 13 s on 4 vCPUs (AMD EPYC).", "Our DFT code, HSE06 single point (12 atoms, 36 k-points): 69 s on 16 vCPUs (AMD EPYC).", "Our DFT code, r²SCAN single point with band energies (12 atoms, 4×4×4 k-mesh, bands at 4 k-points): 18 s on 4 vCPUs (AMD EPYC).", "Our DFT code, r²SCAN DFPT Γ-point phonons, permittivity and Born charges with their ground state (12 atoms, 60 k-points, 5×5×5 k-mesh for the density and further k-points of its own for the field's response): 1.8 min on 16 vCPUs (AMD EPYC).", "pydefect, finite-size charge corrections, 20 runs: 2 to 3 s each on 4 vCPUs, summing to 43 s.", "Its runs, timed or not, include those on the perfect crystal, and the semilocal search for the defect's structures."]}}